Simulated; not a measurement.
{"formula": "Mg2InBi2", "space_group": "P2_1/m", "property": "plasma frequency and Fermi velocity", "method": {"name": "r²SCAN+rVV10", "program": "The DFT code and BoltzTraP2 26.3.1", "known_error": "In our tests on 28 metals, its plasma frequencies missed the measured ones by 13% in the median and were mostly too high, most of all in the magnets Fe and FeSn, at 1.7 and 2.6 times the measured."}, "notes": ["BoltzTraP2 interpolated the bands from 558 irreducible k-points. The sums over the Fermi surface are at 300 K, without spin–orbit coupling. The plasma frequency is Drude's, unscreened. All electrons are taken to have one mean free path λ, which isn't calculated. Correlations that make electrons heavier are left out."], "values": {"plasma_frequency_eV": 3.74, "rms_fermi_velocity_1e5_m_per_s": 7.33, "resistivity_times_mean_free_path_1e-16_ohm_m2": 27.4, "lowest_plasma_frequency_eV": 3.28, "highest_plasma_frequency_eV": 4.23, "resistivity_times_mean_free_path_along_best_axis_1e-16_ohm_m2": 22.2, "resistivity_times_mean_free_path_along_worst_axis_1e-16_ohm_m2": 33.2}, "structure": {"cell": {"a": 8.018, "b": 4.484, "c": 8.349, "beta": 112.85}, "sites": [["Mg", "2e", 0.0399, 0.25, 0.2462], ["Mg", "2e", 0.6174, 0.25, 0.1254], ["In", "2e", 0.5199, 0.25, 0.6765], ["Bi", "2e", 0.2166, 0.25, 0.9926], ["Bi", "2e", 0.7931, 0.25, 0.5042]], "relaxed_in": "r²SCAN+rVV10", "starting_structure": "a calculated one from the Alexandria database"}, "ground_state": {"method": "r²SCAN+rVV10", "program": "dft", "energy_above_hull_meV_per_atom": 55, "magnetic_order": "none"}, "notes_on_the_results": {"notes": ["The plasma frequency is 4.23 eV along b, 3.65 at 3° from [101] and 3.28 along [10−1], with a root mean square of 3.74. On their own k-mesh, these sums have 0.28 states per eV and atom at the Fermi level.", "The resistivity times λ is 22.2 × 10⁻¹⁶ Ω m² along b, 29.2 at 2° from [101] and 33.2 along [10−1], with a harmonic mean of 27.4.", "The remaining notes are on the crystal's structure and ground state.", "Spin–orbit coupling takes the ground state's density of states at the Fermi level from 0.27 to 0.38 per eV per atom."]}, "run_times": {"this_property": ["r²SCAN+rVV10 single point with band energies, 5 runs (10 atoms, 168 k-points): from 10 s (bands at 80 k-points) to 21 s (bands at 558 k-points) on 16 vCPUs (AMD EPYC), summing to 83 s.", "BoltzTraP2, band interpolation and Boltzmann transport, 3 runs (10 atoms): from 4 s (5 bands, 80 irreducible k-points) to 6 s (7 bands, 222 irreducible k-points) on 4 vCPUs (AMD EPYC), summing to 14 s.", "Together these used 23 vCPU-minutes."]}}